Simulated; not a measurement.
{"formula": "AlN", "crystal": "AlN", "space_group": "P6_3mc", "property": "how much a point defect lowers the lattice thermal conductivity", "of": {"defect": "Na on Al's site", "site": "2b (0.3333, 0.6667, 0.0017)", "charge": -2, "unpaired_electrons": 0, "guest's_distance_from_that_site_in_r²SCAN_Å": 0.02, "masses_amu": {"Na": 23.0, "Al": 27.0}, "1e20_per_cm3_as_percent_of_the_atoms": 0.1}, "series": ["Defects on Al's site in AlN, at a charge of −2, as scatterers of heat", "Na on Al's site in AlN, at each charge, as a scatterer of heat", "Na on Al's site in different crystals, at a charge of −2, as a scatterer of heat"], "method": {"programs": "VASP 6.6.1 for the forces, phono3py 4.13 for three-phonon scattering and the Boltzmann equation, FourPhonon 1.3 for four-phonon scattering, and our own scripts for the sum over the three lowest branches, isotope scattering (by Tamura's formula), relaxations, force constants and T-matrix", "steps": ["The defect's spin and starting structure were taken from a separate search of ours in VASP, among several structures. By that search's energies in r²SCAN, set against HSE06's band edges, this is its stable charge for Fermi levels from 2.26 to 5.6 eV above the valence-band top, in a gap of 5.6 eV.", "It was relaxed in r²SCAN in supercells of 72 and 192 sites, and from r²SCAN's structure in HSE06 and in PBEsol in 72, each at that method's own lattice constants, in a uniform background charge. Since one k-point can distort a defect in the small supercell, r²SCAN relaxed it there with 3 symmetric ones, and the force that one alone then leaves was taken out of the other two methods' relaxations. Its distances and stretching constants are given for the large supercell in r²SCAN, and for the small one in the other two.", "In each of those, force constants were calculated for the guest and its first neighbours, and for any far-moved or spin-bearing atoms and their neighbours, by moves of ±0.02 Å, with symmetry used for equivalent atoms. In r²SCAN's small supercell that was done for the nearest 18 atoms, out to about the second neighbours, and every method takes the outer ones' part from there. HSE06 and PBEsol take the change from the small supercell to the large one from r²SCAN. Further out, to about 9 Å, the change in the force constants comes from the defect's strain and the pure crystal's third-order constants.", "Each phonon's rate of scattering is the T-matrix's, which holds to all orders for one defect in an endless crystal (after Mingo and others, 2010). It's averaged over the defect's orientations, multiplied by the concentration, and added to the phonon's other rates. A rate that is given for a frequency is a weighted mean over the phonons within about 12% of it, each scaled to it as the fourth power (or within about 20% and as the square, for the pure crystal's). So near a sharp resonance it can be far from the rate at that very frequency. Mass and bonds interfere, so their separate parts don't add up to the whole. A resonance here is a frequency at which one scattering channel's phase shift rises through an odd multiple of π/2, where that channel scatters as strongly as it can. It may be sharp or very broad, and is counted only if the shift goes on by at least 0.1π before it falls back. The shifts are found with the crystal's spectrum smoothed over about 0.2% of its highest frequency, so a resonance that needs a sharper feature of that spectrum, such as a flat band's edge, isn't counted. In 200 tests on coarser grids of frequencies and wavevectors, 96% gave the same result within 3%. In the others the lowest resonance moved by up to 60%, or was found on only one grid.", "The pure crystal was relaxed in each method, at 0 K and with no thermal expansion. HSE06's was relaxed in r²SCAN with the hybrid's change in the forces and stress added, as found in a supercell of 72 atoms.", "Its harmonic force constants come from moving each atom by ±0.02 Å, in r²SCAN in a supercell of 192 atoms. HSE06's and PBEsol's are those, plus the method's own difference from r²SCAN in 72 atoms. Each supercell has one k-point, away from Γ, and a cutoff of 420 eV. The dipoles' long-range part has VASP's Born charges in PBEsol, and the electronic permittivity in r²SCAN from our DFT code. It's multiplied by 1.01 in HSE06 and 0.92 in PBEsol, as fitted to their distant force constants.", "Its third- and fourth-order constants were fitted to the forces in small, randomly shaken supercells, in r²SCAN and in PBEsol. HSE06 has no fit of its own. It takes r²SCAN's, with the third order multiplied by 0.99, the ratio of the two methods' cubic forces in one shaken supercell.", "The conductivity is the lattice's alone, with three-phonon, four-phonon and natural isotope scattering, and is a mean over directions unless one is named. Relaxation times were summed over a mesh of 10,625 wavevectors, except in the three lowest branches, which our own script summed over 6,000 distinct ones that crowd towards Γ. There the three- and four-phonon rates are interpolated, with the three-phonon ones near Γ calculated on meshes two and four times as fine. For longer waves than were calculated, both are taken to fall as the square of the frequency. What the full solution of the Boltzmann equation adds to the relaxation times' result was taken from a mesh of 2,025 wavevectors, and the tunnelling between branches was added."], "known_error": "This method missed our pass mark against measurements at 300 K. For 11 impurities that give few free carriers, r²SCAN's added thermal resistivity is typically off by a factor of 1.6, either way, where the mark was 1.5. The worst three are off by 2.5 to 3, and the conductivity itself typically by 22%. Of 21 pairs of their samples that differ clearly, 15 are in the right order. A twelfth impurity gave no result. It's much worse for dopants that give free carriers. For five in Si, 3C-SiC and GaN, the measured added resistivity is typically four times r²SCAN's, and can be far more, probably because the carriers' own scattering is left out. So these values aren't those of a crystal with that many free carriers. The change in the force constants is cut off beyond the nearest atoms, in every method alike. Against r²SCAN's own forces for a frozen sound wave, on ten dopants, that put the bonds' part of the scattering off by about 10% in the middle of the acoustic band, and by a typical factor of 1.5 (2.7 at worst) at the lowest frequencies tested, either way. Against published calculations of 12 defects, r²SCAN's added resistivity is within 40% for nine. For three shallow dopants it's about two to four times smaller than theirs, which we haven't explained."}, "results": {"r²SCAN": {"mean_conductivity_at_300_K_without_free_carriers_W_per_m_K": {"pure": 339, "1e17 per cm³": 338, "1e18 per cm³": 333, "1e19 per cm³": 294, "1e20 per cm³": 172, "1e21 per cm³": 62.3}, "defects_per_cm3_that_lower_it_by": {"a tenth": 6.9e+18, "half": 1e+20}, "with_1e20_defects_per_cm3": {"fall_at_300_K_percent": 49, "added_thermal_resistivity_at_300_K_m_K_per_kW": 2.9, "conductivity_at_300_K_with_part_of_the_scattering_W_per_m_K": {"the change of mass alone": 334, "the change of the bonds alone": 165}, "other_conductivities_W_per_m_K": {"across c, at 300 K": {"pure": 347, "with_defects": 175}, "along c, at 300 K": {"pure": 324, "with_defects": 164}, "at 200 K": {"pure": 724, "with_defects": 263}, "at 400 K": {"pure": 219, "with_defects": 130}, "at 600 K": {"pure": 129, "with_defects": 89.6}, "with boundaries that limit free paths to 20 nm, at 300 K": {"pure": 36.8, "with_defects": 28.0}, "with boundaries that limit free paths to 100 nm, at 300 K": {"pure": 103, "with_defects": 58.3}, "with boundaries that limit free paths to 1000 nm, at 300 K": {"pure": 227, "with_defects": 105}}, "below_which_half_of_the_heat_is_carried_by_relaxation_times_at_300_K": {"free_path_nm": {"pure": 280}}, "mean_scattering_rates_of_phonons_at_300_K_per_ns": {"2 THz": {"by_the_defects": 0.5, "by_their_mass_alone": 0.0025, "by_their_bonds_alone": 0.51, "in_the_pure_crystal": 3.2}, "3 THz": {"by_the_defects": 2.8, "by_their_mass_alone": 0.013, "by_their_bonds_alone": 3.0, "in_the_pure_crystal": 7.0}, "4 THz": {"by_the_defects": 12, "by_their_mass_alone": 0.042, "by_their_bonds_alone": 15, "in_the_pure_crystal": 13}, "6 THz": {"by_the_defects": 180, "by_their_mass_alone": 0.27, "by_their_bonds_alone": 190, "in_the_pure_crystal": 32}, "8 THz": {"by_the_defects": 110, "by_their_mass_alone": 2.0, "by_their_bonds_alone": 120, "in_the_pure_crystal": 63}, "12 THz": {"by_the_defects": 100, "by_their_mass_alone": 4.2, "by_their_bonds_alone": 110, "in_the_pure_crystal": 150}}}, "lowest_resonance": {"frequency_THz": 5.5}, "the_guest's_neighbours": [{"to": "3 N", "distance_Å": 2.16, "stretching_constant_eV_per_Å2": 5.3}, {"to": "1 N", "distance_Å": 2.22, "stretching_constant_eV_per_Å2": 3.7}], "Al's_neighbours_in_the_pure_crystal": [{"to": "3 N", "distance_Å": 1.89, "stretching_constant_eV_per_Å2": 9.0}, {"to": "1 N", "distance_Å": 1.9, "stretching_constant_eV_per_Å2": 8.2}], "principal_stiffnesses_against_moving_that_atom_alone_eV_per_Å2": {"Na": [8.1, 10.4, 10.4], "Al in the pure crystal": [20.8, 23.0, 23.0]}}, "HSE06": {"mean_conductivity_at_300_K_without_free_carriers_W_per_m_K": {"pure": 334, "1e17 per cm³": 334, "1e18 per cm³": 329, "1e19 per cm³": 290, "1e20 per cm³": 169, "1e21 per cm³": 61.3}, "defects_per_cm3_that_lower_it_by": {"a tenth": 6.9e+18, "half": 1e+20}, "with_1e20_defects_per_cm3": {"fall_at_300_K_percent": 49, "added_thermal_resistivity_at_300_K_m_K_per_kW": 2.9, "conductivity_at_300_K_with_part_of_the_scattering_W_per_m_K": {"the change of mass alone": 329, "the change of the bonds alone": 163}, "other_conductivities_W_per_m_K": {"across c, at 300 K": {"pure": 342, "with_defects": 172}, "along c, at 300 K": {"pure": 320, "with_defects": 163}, "at 200 K": {"pure": 712, "with_defects": 258}, "at 400 K": {"pure": 216, "with_defects": 128}, "at 600 K": {"pure": 127, "with_defects": 88.5}, "with boundaries that limit free paths to 20 nm, at 300 K": {"pure": 36.8, "with_defects": 27.9}, "with boundaries that limit free paths to 100 nm, at 300 K": {"pure": 102, "with_defects": 57.8}, "with boundaries that limit free paths to 1000 nm, at 300 K": {"pure": 224, "with_defects": 103}}, "below_which_half_of_the_heat_is_carried_by_relaxation_times_at_300_K": {"frequency_THz": {"pure": 5.3}, "free_path_nm": {"pure": 280}}, "mean_scattering_rates_of_phonons_at_300_K_per_ns": {"2 THz": {"by_the_defects": 0.52, "by_their_mass_alone": 0.0025, "by_their_bonds_alone": 0.53, "in_the_pure_crystal": 3.3}, "3 THz": {"by_the_defects": 3.0, "by_their_mass_alone": 0.013, "by_their_bonds_alone": 3.1, "in_the_pure_crystal": 7.1}, "4 THz": {"by_the_defects": 13, "by_their_mass_alone": 0.043, "by_their_bonds_alone": 16, "in_the_pure_crystal": 14}, "6 THz": {"by_the_defects": 180, "by_their_mass_alone": 0.28, "by_their_bonds_alone": 190, "in_the_pure_crystal": 32}, "8 THz": {"by_the_defects": 110, "by_their_mass_alone": 2.0, "by_their_bonds_alone": 120, "in_the_pure_crystal": 65}, "12 THz": {"by_the_defects": 110, "by_their_mass_alone": 4.2, "by_their_bonds_alone": 120, "in_the_pure_crystal": 150}}}, "the_guest's_neighbours": [{"to": "3 N"}, {"to": "1 N"}], "Al's_neighbours_in_the_pure_crystal": [{"to": "3 N", "distance_Å": 1.89, "stretching_constant_eV_per_Å2": 8.8}, {"to": "1 N", "distance_Å": 1.9, "stretching_constant_eV_per_Å2": 7.9}], "principal_stiffnesses_against_moving_that_atom_alone_eV_per_Å2": {"Na": [8.1, 10.0, 10.0], "Al in the pure crystal": [20.6, 22.8, 22.8]}}, "PBEsol": {"mean_conductivity_at_300_K_without_free_carriers_W_per_m_K": {"pure": 308, "1e17 per cm³": 308, "1e18 per cm³": 303, "1e19 per cm³": 267, "1e20 per cm³": 154, "1e21 per cm³": 55.0}, "defects_per_cm3_that_lower_it_by": {"a tenth": 6.9e+18, "half": 1e+20}, "with_1e20_defects_per_cm3": {"fall_at_300_K_percent": 50, "added_thermal_resistivity_at_300_K_m_K_per_kW": 3.2, "conductivity_at_300_K_with_part_of_the_scattering_W_per_m_K": {"the change of mass alone": 303, "the change of the bonds alone": 148}, "other_conductivities_W_per_m_K": {"across c, at 300 K": {"pure": 314, "with_defects": 156}, "along c, at 300 K": {"pure": 297, "with_defects": 149}, "at 200 K": {"pure": 644, "with_defects": 229}, "at 400 K": {"pure": 201, "with_defects": 118}, "at 600 K": {"pure": 118, "with_defects": 82.1}, "with boundaries that limit free paths to 20 nm, at 300 K": {"pure": 35.5, "with_defects": 27.0}, "with boundaries that limit free paths to 100 nm, at 300 K": {"pure": 97.6, "with_defects": 55.4}, "with boundaries that limit free paths to 1000 nm, at 300 K": {"pure": 211, "with_defects": 97.5}}, "below_which_half_of_the_heat_is_carried_by_relaxation_times_at_300_K": {"frequency_THz": {"pure": 5.2}, "free_path_nm": {"pure": 260}}, "mean_scattering_rates_of_phonons_at_300_K_per_ns": {"2 THz": {"by_the_defects": 0.62, "by_their_mass_alone": 0.0029, "by_their_bonds_alone": 0.63, "in_the_pure_crystal": 3.7}, "3 THz": {"by_the_defects": 3.6, "by_their_mass_alone": 0.015, "by_their_bonds_alone": 3.9, "in_the_pure_crystal": 7.8}, "4 THz": {"by_the_defects": 19, "by_their_mass_alone": 0.05, "by_their_bonds_alone": 26, "in_the_pure_crystal": 15}, "6 THz": {"by_the_defects": 160, "by_their_mass_alone": 0.35, "by_their_bonds_alone": 160, "in_the_pure_crystal": 36}, "8 THz": {"by_the_defects": 110, "by_their_mass_alone": 2.0, "by_their_bonds_alone": 120, "in_the_pure_crystal": 70}, "12 THz": {"by_the_defects": 110, "by_their_mass_alone": 4.0, "by_their_bonds_alone": 120, "in_the_pure_crystal": 180}}}, "lowest_resonance": {"frequency_THz": 5.0}, "the_guest's_neighbours": [{"to": "3 N"}, {"to": "1 N", "stretching_constant_eV_per_Å2": 4.0}], "Al's_neighbours_in_the_pure_crystal": [{"to": "3 N", "distance_Å": 1.89, "stretching_constant_eV_per_Å2": 8.8}, {"to": "1 N", "distance_Å": 1.9, "stretching_constant_eV_per_Å2": 7.9}], "principal_stiffnesses_against_moving_that_atom_alone_eV_per_Å2": {"Na": [7.6, 9.4, 9.4], "Al in the pure crystal": [19.6, 21.8, 21.8]}}}, "structure": {"host": {"cell_in_Å": {"r²SCAN": {"a": 3.105, "c": 4.976}, "HSE06": {"a": 3.104, "c": 4.975}, "PBEsol": {"a": 3.113, "c": 4.982}}, "sites_in_r²SCAN": [["Al", "2b", 0.3333, 0.6667, 0.0017], ["N", "2b", 0.3333, 0.6667, 0.3833]], "starting_structure": "a measured one from the Crystallography Open Database"}, "the_guest's_place_in_r²SCAN_as_fractions_of_the_cell": [0.334, 0.668, 0.005], "nearby_atoms_in_r²SCAN_in_Å_from_the_guest_with_x_along_a_and_y_in_the_plane_of_a_and_b": [["Na", 0.0, 0.0, 0.0], ["N", 1.78, -1.03, -0.69], ["N", 0.0, 2.05, -0.69], ["N", -1.77, -1.03, -0.69], ["N", 0.0, 0.0, 2.22], ["Al", 0.0, 1.79, 2.5], ["Al", 0.0, 1.81, -2.49], ["Al", 1.55, -0.9, 2.5], ["Al", 1.57, -0.91, -2.49], ["Al", -1.55, -0.9, 2.5], ["Al", -1.57, -0.91, -2.49], ["N", 0.0, 0.0, -3.09], ["Al", -1.54, 2.7, -0.03], ["Al", 3.11, -0.02, -0.03], ["Al", 1.54, 2.7, -0.03], ["Al", -3.11, -0.02, -0.03], ["Al", 1.57, -2.69, -0.03], ["Al", -1.57, -2.69, -0.03]]}, "notes": {"on all the methods": ["These values are for this defect alone, spread at random, with no clusters or precipitates. The higher concentrations may be far more than the crystal can dissolve.", "A charged defect comes with free carriers or with other defects that balance its charge, and their own scattering is left out, as is any heat that carriers conduct. For a shallow dopant, the free carriers can scatter more than the dopant does.", "The charge's pull on the ions is included only within the supercell. In 16 tests in r²SCAN, carrying it on to 11 Å by Coulomb's law typically raised the added resistivity by about 10% (from −4 to +21%), so it's probably a little low here, unless other charges screen that pull. The rates at the lowest frequencies typically rose by half, and at most nearly threefold, while some others fell. In 56 more tests it moved the lowest resonance by over 10% in about a tenth, and at most by a factor of two.", "Spin–orbit coupling is left out.", "In r²SCAN, the added resistivity at 1e20 per cm³ changes by 1.8% without the finest mesh of wavevectors, by relaxation times, and by 4.3% if the second neighbours' own force constants come from the strain alone.", "The pure crystal's own force constants and scattering rates were calculated once beforehand, in 203 core-hours, which the runs below leave out.", "VASP prints its BRMIX warning once in a charged cell's first, rough run, since that starts from neutral atoms' density. That one is harmless."]}, "run_times": ["r²SCAN relaxation in VASP, 3 runs (72 to 192 atoms): 430 to 1,632 s each on 32 vCPUs (AMD EPYC).", "r²SCAN relaxation in VASP (72 atoms): 317 s on 16 vCPUs (Intel Xeon).", "r²SCAN force constants in VASP (72 atoms): 1,927 s on 16 vCPUs (AMD EPYC).", "the change in the force constants, and the supercell's stability, 4 runs: 1 to 2 s each on 4 vCPUs (AMD EPYC, Intel Xeon).", "r²SCAN force constants in VASP, 2 runs (192 atoms): 1,351 to 2,185 s each on 32 vCPUs (AMD EPYC).", "the T-matrix, and the Boltzmann equation in phono3py, 3 runs: 249 to 320 s each on 16 vCPUs (AMD EPYC, Intel Xeon).", "the scattering's phase shifts, for any resonances, 3 runs: 68 to 73 s each on 16 vCPUs (Intel Xeon).", "HSE06 relaxation in VASP (72 atoms): 393 s on 16 vCPUs (AMD EPYC).", "HSE06 force constants in VASP (72 atoms): 1,245 s on 16 vCPUs (AMD EPYC).", "PBEsol relaxation in VASP (72 atoms): 76 s on 16 vCPUs (AMD EPYC).", "PBEsol force constants in VASP (72 atoms): 399 s on 16 vCPUs (AMD EPYC)."]}